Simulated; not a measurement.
{"material": "amorphous SiO₂/largely crystalline HfO₂ with an oxide layer of 75% Sc and 25% Be", "family": "dipole layers between amorphous silica and largely crystalline hafnia", "design": {"dopant": "Be", "codopant": "Sc", "share": 75}, "added_cations_1e14_per_cm2": {"Be": 1.81, "Sc": 5.44}, "method": "Learned potentials made this structure. NEP89 quenched the two films, and PET-MAD relaxed them, and then, with every mass set to 25 u, melted the middle of the stack at 5000 K, held it at 3200 K for 4.5 ps, cooled it to 1400 K in 9 ps and then to 100 K, and relaxed it. r²SCAN at 500 eV (PAW, Γ point, dipole correction) then relaxed it for up to 12 steps, towards 0.12 eV/Å. Atoms tagged 0 stayed where the potentials put them, and those tagged 2 moved as one body. The undoped stacks' and crystalline oxides' values were calculated beforehand in the DFT code, with the same PAW files. A threshold shift is the vacuum step of a blank, which is the same stack with a layer of HfO₂, less this stack's.", "check_against_measurements": "This method missed its check: for six elements, differences between mean shifts were 0.32 V off, where 0.25 was allowed and predicting no change gives 0.44. That supports a large change's direction, and not its size. The other quantities are unchecked. No measured shift was compared for Be. Measured with Sc alone, in other stacks: −0.05 V for a whole film of its oxide, with fixed charge taken out (Adachi et al., ECS Transactions 11(4), 157, 2007).", "limits": "There is no silicon channel, gate metal or fixed charge, and the layer was put at the interface by hand. The potentials have no explicit long-range electrostatics. PET-MAD's energies favour large dipoles more than r²SCAN's do, so it probably exaggerates differences between layers. The slab's free faces can set its gap. The melt's height is fixed by an assumed volume for each oxide, which the added thickness mostly repeats.", "note": "This is one small glass. Its step scatters from glass to glass by 0.6 to 1.2 V, depending on the layer, so only the mean of many is a prediction. A state's shares are as the DFT code divides it among the atoms, and another division would give other shares.", "zero_of_the_shifts": "The blank only adds HfO₂ to HfO₂, which should shift nothing, yet its vacuum step lies 0.26 ± 0.05 V from that of the stack with no layer, for an unknown cause. So the zero of these shifts is unsure by about that much, and those from the blank were mostly more negative than the measured ones. This layer's mean shift is negative from the blank and positive from the stack with no layer, so the calculation doesn't show which way it moves a threshold.", "threshold_shift_of_all_cells_V": {"mean": -0.103, "standard_error": 0.061, "cells": 128, "mean_from_the_stack_with_no_layer": 0.162}, "r2SCAN": {"vacuum_step_hafnia_less_silica_eV": -1.318, "slab_gap_eV": 3.641, "highest_filled_state_shares": {"O": 0.92, "Si": 0.02, "Hf": 0.0, "Sc": 0.06, "Be": 0.0}, "lowest_empty_state_shares": {"O": 0.23, "Si": 0.02, "Hf": 0.05, "Sc": 0.7, "Be": 0.0}, "threshold_shift_V": -0.105, "largest_force_left_eV_per_angstrom": 0.103, "dopants": {"Be": {"effective_coordination_number": 3.79, "oxygen_bond_angstrom": 1.618, "share_of_its_oxygens_on_Si": 0.38, "share_of_its_oxygens_on_Hf": 0.75}, "Sc": {"effective_coordination_number": 4.4, "oxygen_bond_angstrom": 2.061, "share_of_its_oxygens_on_Si": 0.54, "share_of_its_oxygens_on_Hf": 0.58}}, "Si_O_Si_bridges": 40, "oxygens_on_one_Si": 16, "O_O_bonds": 0}, "structure_from_the_learned_potentials": {"cell_angstrom": [10.5, 10.5, 28.0], "elements": "O O Si O O O O O O Si Si O Si Si Si O O O Si O O O Si O O O Si Si O O Si O O O Si O Si O O Si O O O O O Si O Si O Si Si O O Si Si Si O O O O O Si O O O O Si Si O O O O Hf Hf O Hf O O Hf O Hf O O Hf Hf O Hf O Hf O O O O O O Hf O O O O O Hf O Hf O O Hf Hf O O Hf O O O O O O O O O Hf O O O O Hf O O Hf Hf Hf O O Hf O Hf Hf O O O O O Hf O O Sc O Sc O Sc O O Sc Sc O Be O Sc O Be O O O", "tags": "1000010001111101010001000001111010010001110111011001110010010001001010101112121211112221212222111111221111212121222121221211221211112222222211221111111111111111111", "positions_angstrom": [[2.876, 5.59, 10.339], [2.27, 1.735, 8.308], [4.449, 5.534, 6.11], [8.019, 7.15, 5.117], [8.524, 3.012, 6.342], [6.367, 0.605, 15.104], [5.318, 6.712, 5.369], [0.569, 9.319, 8.558], [6.514, 10.289, 7.608], [3.095, 0.78, 9.419], [0.924, 7.612, 12.128], [5.719, 8.847, 9.6], [1.55, 1.992, 11.471], [6.528, 7.299, 13.941], [6.81, 8.898, 8.425], [5.791, 7.423, 15.404], [5.598, 1.404, 5.745], [8.344, 9.042, 9.096], [6.651, 0.181, 6.01], [6.735, 7.722, 7.315], [9.37, 0.597, 7.761], [4.652, 0.872, 9.957], [8.494, 4.187, 7.454], [1.124, 5.967, 8.233], [9.398, 8.479, 6.808], [2.342, 7.92, 7.086], [1.857, 1.486, 6.72], [9.818, 3.646, 10.141], [2.704, 3.112, 11.178], [7.512, 8.678, 13.784], [3.906, 4.351, 14.152], [7.057, 4.287, 8.155], [4.216, 4.628, 12.569], [2.818, 5.676, 6.016], [5.484, 4.293, 8.5], [1.435, 1.525, 13.063], [4.62, 2.615, 6.242], [8.17, 0.663, 5.573], [8.886, 5.684, 7.038], [3.966, 8.416, 12.78], [5.254, 7.445, 12.883], [5.028, 3.499, 14.918], [1.88, 10.378, 6.488], [0.932, 7.342, 10.524], [0.119, 2.349, 10.783], [1.369, 5.94, 9.836], [4.791, 5.529, 7.705], [9.511, 2.59, 14.567], [4.316, 9.604, 11.771], [1.972, 9.331, 7.721], [1.638, 6.504, 6.766], [8.554, 4.041, 11.03], [7.394, 5.978, 13.75], [3.724, 4.382, 11.038], [9.27, 1.555, 6.438], [6.573, 7.714, 5.695], [2.892, 1.372, 15.407], [0.367, 1.914, 6.161], [4.869, 4.063, 5.51], [6.868, 10.29, 11.355], [4.868, 2.918, 7.844], [9.285, 6.987, 6.156], [3.149, 9.836, 8.713], [5.034, 4.238, 10.066], [9.59, 3.572, 8.482], [6.321, 9.27, 5.223], [5.439, 10.092, 10.672], [9.541, 9.507, 8.064], [2.114, 0.687, 10.705], [3.066, 2.214, 5.923], [0.394, 4.828, 10.417], [0.346, 6.641, 5.765], [2.864, 1.859, 17.514], [8.323, 4.925, 18.629], [10.11, 9.246, 15.349], [3.103, 0.852, 21.345], [6.653, 0.586, 19.245], [8.353, 9.943, 20.867], [4.917, 10.019, 18.743], [6.602, 7.538, 22.88], [1.463, 9.529, 18.802], [9.258, 0.97, 13.965], [10.012, 0.562, 19.223], [8.136, 10.036, 15.258], [10.103, 6.099, 21.357], [3.099, 4.725, 22.83], [8.356, 3.435, 22.453], [6.607, 5.998, 19.212], [4.854, 8.686, 22.451], [0.32, 6.334, 12.95], [1.354, 7.215, 21.064], [4.852, 1.97, 21.06], [4.853, 7.218, 21.062], [3.101, 9.976, 22.813], [4.842, 1.237, 17.204], [8.223, 9.821, 18.654], [1.902, 7.782, 17.547], [6.441, 8.67, 18.643], [9.958, 3.948, 13.802], [10.157, 5.715, 19.232], [10.101, 7.538, 22.879], [3.103, 6.098, 21.357], [3.139, 0.736, 19.188], [1.327, 4.793, 18.55], [8.032, 8.686, 16.733], [1.193, 2.835, 18.294], [6.602, 6.102, 21.354], [4.485, 0.148, 15.424], [10.107, 2.285, 22.873], [0.356, 2.172, 15.493], [8.353, 8.689, 22.452], [10.125, 8.624, 18.39], [8.358, 4.694, 20.874], [1.357, 1.969, 21.055], [1.348, 9.941, 20.866], [3.439, 3.778, 17.869], [6.605, 9.981, 22.823], [4.44, 6.67, 17.527], [4.858, 9.942, 20.867], [10.108, 4.727, 22.831], [10.339, 7.517, 16.703], [3.103, 2.282, 22.88], [6.365, 4.046, 17.664], [3.327, 8.692, 19.251], [4.849, 4.691, 20.874], [4.852, 3.434, 22.455], [9.085, 3.227, 18.174], [6.604, 4.728, 22.825], [4.846, 4.966, 18.651], [3.358, 7.517, 15.854], [10.125, 1.714, 17.538], [4.206, 9.286, 16.824], [8.352, 7.218, 21.062], [10.105, 0.85, 21.347], [6.603, 2.288, 22.876], [1.353, 8.685, 22.451], [6.603, 0.852, 21.348], [3.106, 7.535, 22.883], [10.102, 9.979, 22.822], [8.354, 1.969, 21.06], [2.936, 5.932, 19.269], [1.359, 0.375, 17.339], [1.356, 3.434, 22.453], [1.353, 4.69, 20.872], [0.715, 5.412, 16.714], [1.121, 5.341, 14.622], [2.515, 7.782, 12.492], [8.349, 8.949, 11.756], [2.38, 3.7, 14.281], [6.373, 2.697, 16.136], [8.569, 6.273, 17.145], [3.707, 9.039, 14.313], [6.686, 7.251, 17.233], [8.833, 5.451, 12.432], [0.066, 9.01, 12.426], [1.849, 2.242, 14.509], [8.196, 2.838, 15.443], [0.448, 10.325, 13.898], [1.4, 7.328, 15.214], [3.193, 7.334, 18.529], [3.464, 5.789, 14.83], [8.438, 7.15, 11.479], [8.482, 0.597, 17.051]]}, "structure_after_r2SCAN": {"cell_angstrom": [10.5, 10.5, 28.0], "elements": "O O Si O O O O O O Si Si O Si Si Si O O O Si O O O Si O O O Si Si O O Si O O O Si O Si O O Si O O O O O Si O Si O Si Si O O Si Si Si O O O O O Si O O O O Si Si O O O O Hf Hf O Hf O O Hf O Hf O O Hf Hf O Hf O Hf O O O O O O Hf O O O O O Hf O Hf O O Hf Hf O O Hf O O O O O O O O O Hf O O O O Hf O O Hf Hf Hf O O Hf O Hf Hf O O O O O Hf O O Sc O Sc O Sc O O Sc Sc O Be O Sc O Be O O O", "tags": "1000010001111101010001000001111010010001110111011001110010010001001010101112121211112221212222111111221111212121222121221211221211112222222211221111111111111111111", "positions_angstrom": [[2.836, 5.699, 10.319], [2.27, 1.735, 8.308], [4.449, 5.534, 6.11], [8.019, 7.15, 5.117], [8.524, 3.012, 6.342], [6.266, 0.938, 14.83], [5.318, 6.712, 5.369], [0.569, 9.319, 8.558], [6.514, 10.289, 7.608], [3.111, 0.799, 9.383], [0.877, 7.85, 11.968], [5.734, 8.903, 9.614], [1.556, 2.103, 11.368], [6.46, 7.539, 13.734], [6.81, 8.898, 8.425], [5.692, 7.693, 15.175], [5.598, 1.404, 5.745], [8.343, 9.055, 9.089], [6.651, 0.181, 6.01], [6.735, 7.722, 7.315], [9.37, 0.597, 7.761], [4.681, 0.987, 9.795], [8.494, 4.187, 7.454], [1.124, 5.967, 8.233], [9.398, 8.479, 6.808], [2.342, 7.92, 7.086], [1.857, 1.486, 6.72], [9.78, 3.714, 10.125], [2.702, 3.219, 11.089], [7.433, 8.921, 13.555], [3.806, 4.602, 14.059], [7.057, 4.287, 8.155], [4.192, 4.804, 12.492], [2.818, 5.676, 6.016], [5.484, 4.293, 8.5], [1.397, 1.714, 12.957], [4.62, 2.615, 6.242], [8.17, 0.663, 5.573], [8.886, 5.684, 7.038], [3.927, 8.667, 12.6], [5.175, 7.647, 12.683], [4.898, 3.756, 14.862], [1.88, 10.378, 6.488], [0.884, 7.459, 10.397], [0.114, 2.42, 10.704], [1.323, 6.012, 9.827], [4.791, 5.529, 7.705], [9.424, 2.869, 14.303], [4.374, 9.885, 11.68], [1.972, 9.331, 7.721], [1.638, 6.504, 6.766], [8.485, 4.106, 10.958], [7.334, 6.223, 13.563], [3.704, 4.499, 10.984], [9.27, 1.555, 6.438], [6.573, 7.714, 5.695], [2.786, 1.665, 15.196], [0.367, 1.914, 6.161], [4.869, 4.063, 5.51], [6.937, 10.547, 11.164], [4.868, 2.918, 7.844], [9.285, 6.987, 6.156], [3.149, 9.836, 8.713], [5.02, 4.301, 10.05], [9.59, 3.572, 8.482], [6.321, 9.27, 5.223], [5.499, 10.269, 10.556], [9.541, 9.507, 8.064], [2.149, 0.764, 10.686], [3.066, 2.214, 5.923], [0.316, 4.937, 10.441], [0.346, 6.641, 5.765], [2.766, 2.243, 17.257], [8.209, 5.327, 18.36], [9.962, 9.511, 15.152], [2.98, 1.284, 21.066], [6.535, 1.026, 18.952], [8.23, 10.376, 20.587], [4.804, 10.4, 18.48], [6.478, 7.971, 22.6], [1.331, 9.919, 18.542], [9.198, 1.243, 13.729], [9.882, 0.97, 18.953], [7.996, 10.367, 14.986], [9.979, 6.532, 21.077], [2.976, 5.158, 22.55], [8.233, 3.867, 22.173], [6.494, 6.41, 18.935], [4.731, 9.119, 22.171], [0.254, 6.603, 12.803], [1.231, 7.648, 20.784], [4.728, 2.403, 20.78], [4.73, 7.65, 20.782], [2.978, 10.408, 22.534], [4.752, 1.58, 16.945], [8.085, 10.243, 18.381], [1.793, 8.158, 17.301], [6.319, 9.067, 18.481], [9.914, 4.208, 13.546], [10.05, 6.13, 18.954], [9.978, 7.97, 22.6], [2.98, 6.531, 21.077], [3.032, 1.149, 18.924], [1.225, 5.166, 18.329], [7.77, 9.142, 16.512], [1.086, 3.224, 18.0], [6.479, 6.534, 21.074], [4.393, 0.492, 15.174], [9.984, 2.718, 22.593], [0.254, 2.481, 15.261], [8.23, 9.122, 22.172], [9.995, 9.021, 18.114], [8.235, 5.126, 20.594], [1.234, 2.402, 20.775], [1.225, 10.374, 20.586], [3.33, 4.155, 17.66], [6.482, 10.414, 22.543], [4.334, 7.06, 17.307], [4.735, 10.375, 20.588], [9.984, 5.16, 22.551], [10.274, 7.846, 16.485], [2.98, 2.714, 22.6], [6.277, 4.412, 17.459], [3.199, 9.094, 18.995], [4.725, 5.124, 20.594], [4.729, 3.867, 22.175], [8.967, 3.628, 17.908], [6.48, 5.161, 22.545], [4.739, 5.349, 18.399], [3.286, 7.849, 15.625], [10.005, 2.11, 17.275], [4.15, 9.625, 16.573], [8.228, 7.651, 20.783], [9.982, 1.283, 21.067], [6.48, 2.72, 22.596], [1.23, 9.118, 22.171], [6.48, 1.285, 21.068], [2.982, 7.968, 22.603], [9.979, 10.412, 22.542], [8.231, 2.402, 20.78], [2.813, 6.339, 19.006], [1.246, 0.755, 17.094], [1.232, 3.866, 22.173], [1.23, 5.122, 20.592], [0.621, 5.782, 16.486], [1.062, 5.654, 14.437], [2.473, 8.063, 12.277], [8.354, 9.125, 11.546], [2.275, 3.972, 14.139], [6.332, 2.982, 15.996], [8.458, 6.701, 16.891], [3.646, 9.33, 14.104], [6.542, 7.655, 17.028], [8.769, 5.642, 12.254], [0.009, 9.243, 12.227], [1.724, 2.515, 14.342], [8.11, 3.156, 15.165], [0.367, 10.549, 13.735], [1.345, 7.682, 14.952], [3.068, 7.734, 18.275], [3.357, 6.062, 14.678], [8.412, 7.319, 11.276], [8.376, 0.996, 16.756]]}, "run_times": ["melt and quench of 2 cells with the learned potential PET-MAD, 64 runs (163 atoms): 2,626 to 5,977 s each on 4 vCPUs (AMD EPYC, Intel Xeon).", "r²SCAN relaxation, 128 runs (163 atoms): 97 to 1,027 s each on 16 vCPUs (AMD EPYC, Intel Xeon).", "HSE06 single point, 4 runs (163 atoms): 608 to 987 s each on 16 vCPUs (AMD EPYC, Intel Xeon)."]}